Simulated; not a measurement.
{"formula": "Na2MnGe2Se6", "space_group": "I4/mcm", "property": "band gap and magnetic moments under pressure", "method": {"name": "r²SCAN+rVV10, from cells of slightly less and more volume with the shape and atoms relaxed, at 0 K", "program": "dft", "known_error": "In our tests of r²SCAN on nine mostly stiff crystals without moments, the gap's dE/d ln V was on average 1.0 eV from the measured one and its dE/dP 7 meV per GPa, though a soft crystal's error per GPa can be many times that, and those tests say nothing of a magnet's slopes."}, "notes": ["The remaining notes are on the crystal's structure and ground state.", "Without a U, the gap in r²SCAN+rVV10 of a compound with moments on an open d shell can be several times too narrow.", "r²SCAN+rVV10 can choose the wrong magnetic order, or give one to a crystal that really has none."], "caution": "Some of these results are doubtful; see the notes after them.", "structure": {"cell": {"a": 7.745, "c": 18.98}, "sites": [["Na", "8f", 0, 0, 0.1116], ["Mn", "4b", 0, 0.5, 0.25], ["Ge", "8g", 0, 0.5, 0.0848], ["Se", "8h", 0.1639, 0.6639, 0], ["Se", "16l", 0.1712, 0.6712, 0.3411]], "relaxed_in": "r²SCAN+rVV10", "starting_structure": "a measured one from the Crystallography Open Database"}, "values": {"gap_slope_with_pressure_meV_per_GPa": -50.2, "gap_slope_with_log_volume_eV": 1.03, "least_direct_gap_slope_with_log_volume_eV": 0.9, "log_moment_slope_with_log_volume": 0.05, "hydrostatic_bulk_modulus_GPa": 20.6}, "ground_state": {"method": "r²SCAN+rVV10", "program": "dft", "energy_above_hull_meV_per_atom": 6, "band_gap_eV": 1.57, "magnetic_order": "antiferromagnetic"}, "notes_on_the_results": {"notes": ["With 2% less and more volume (steps of 0.02 in ln V), and the shape and atoms relaxed, in the same magnetic order, the pressure changes by +0.43 and −0.39 GPa, which is a bulk modulus of 20.6 GPa. Each 1% of volume changes a by 0.41% and c by 0.18%.", "The r²SCAN+rVV10 gap changes by −21 meV when squeezed and by +20 meV when stretched, so dE/d ln V is 1.03 eV and dE/dP is −50.2 meV per GPa.", "The least direct gap changes by −18 meV when squeezed and by +18 meV when stretched, so its dE/d ln V is 0.90 eV and its dE/dP is −43.6 meV per GPa.", "The integral of the spin density's size, which is 0.45 μB per atom, changes by −0.11% when squeezed and by +0.10% when stretched, so d ln m/d ln V is 0.05.", "A slope of under 1 eV in the volume is within the method's error, so even its sign is unsure."]}, "run_times": {"this_property": ["r²SCAN+rVV10 relaxation in a fixed cell, 5 runs (44 atoms, 32 k-points, spin-polarised): from 24 s (1 step) to 68 s (5 steps) on 16 vCPUs (AMD EPYC), summing to 4.4 min.", "r²SCAN+rVV10 single point with band energies, 3 runs (44 atoms, 32 k-points, bands at 14 k-points, spin-polarised): 44 to 52 s each on 16 vCPUs (AMD EPYC), summing to 2.4 min.", "Together these used 1.8 vCPU-hours."]}}